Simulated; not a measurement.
{"formula": "P2O5", "space_group": "Pnma", "property": "point defect", "of": {"defect": "O vacancy", "site": ["O", "8d", 0.1299, 0.0017, 0.2905]}, "method": {"name": "DD-RSH-CAM supercell at one k-point, with the atoms held where r²SCAN+rVV10 left them after a search in PBEsol, and corrected for its size", "program": "VASP 6.6.1, with our DFT code for the band gap and the permittivities, and pydefect 0.10.1 for the correction", "known_error": "Seven anion vacancies' levels were 0.2 eV from measured ones on average."}, "notes": ["Charges from +2 to −2 were calculated, in a supercell of 112 atoms whose images lie 11.5 Å apart. There, at one mean-value k-point, away from Γ, VASP relaxed 17 defect structures with PBEsol, and then, with r²SCAN+rVV10, the best at each charge that the defect held. A relaxation stops, often at its first step in the second functional, once it is predicted to gain under 4 meV more in the first or 8 meV in the second, and that gain is counted. One that runs out of steps may have up to 50 meV left. The size correction (after Kumagai and Oba) uses a static permittivity of 4.0 to 7.3 by axis. Of three sites it is on the one that is lowest at a charge of +2, by 2.73 and 4.14 eV in PBEsol. Its other charges were started only there, and on another site its levels may differ. Of the four sites that O has, only three were calculated.", "Only the nearest neighbours are listed, so longer bonds may be left out.", "In our tests on nine oxides of Zn, Cd or main-group metals, DD-RSH-CAM's gap was always wider than the measured one, by 0.7 eV on average. So this gap may be too wide, and levels may lie nearer one edge or both than is given.", "The remaining notes are on the crystal's structure and ground state.", "The gap in r²SCAN+rVV10 is typically 20 to 30% too narrow, by our tests."], "caution": "Some of these results are doubtful; see the notes after them.", "structure": {"cell": {"a": 9.1, "b": 4.899, "c": 7.108}, "sites": [["P", "4c", 0.0943, 0.25, 0.1581], ["P", "4c", 0.2619, 0.25, 0.7972], ["O", "4c", 0.1425, 0.25, 0.6635], ["O", "4c", 0.2257, 0.25, 0.0146], ["O", "4c", 0.4443, 0.25, 0.4133], ["O", "8d", 0.1299, 0.0017, 0.2905]], "relaxed_in": "r²SCAN+rVV10", "starting_structure": "a measured one from the Crystallography Open Database"}, "values": {"host_band_gap_eV": 10.22, "stable_charges": [2, 0, -2], "transition_levels": [{"charges": "+2/0", "above_valence_band_eV": 4.87, "below_conduction_band_eV": 5.35}, {"charges": "0/-2", "above_valence_band_eV": 6.95, "below_conduction_band_eV": 3.28}]}, "ground_state": {"method": "r²SCAN+rVV10", "program": "our DFT code", "energy_above_hull_meV_per_atom": 0, "magnetic_order": "none"}, "notes_on_the_results": {"notes": ["VASP then ran DD-RSH-CAM on five of the defect's structures and on the perfect cell, with the atoms held. Those are the states that were stable in r²SCAN or might become so, and the hybrid hasn't tested any other charge. The valence-band top is the perfect cell's highest level, moved by r²SCAN's step from its k-point to the true top, and the gap of 10.2 eV is DD-RSH-CAM's by our DFT code. DD-RSH-CAM's share of exact exchange falls from 100% at short range to 38% at long range, which is the inverse of the crystal's electronic permittivity, and is half way between at 0.3 Å.", "As the Fermi level rises through the gap, the defect's charge goes from +2 to 0, then −2. (+2/0) lies 4.87 eV above the valence-band top and 5.35 eV below the conduction-band bottom. It takes more than one electron at once (negative U), and there the charge +1 lies 1.09 eV higher. (0/−2) lies 6.95 eV above the valence-band top and 3.28 eV below the conduction-band bottom. It takes more than one electron at once (negative U), and there the charge −1 lies 0.11 eV higher.", "Counting from the valence-band top, the study from r²SCAN+rVV10's energies, in HSE06's gap of 7.4 eV, has (+2/0) at 2.77 eV; (0/−1) at 5.12 eV; (−1/−2) at 5.14 eV. That puts (+2/0) 4.67 eV, (0/−1) 2.31 eV and (−1/−2) 2.30 eV below HSE06's conduction-band bottom.", "At a charge of +2, one P atom nearby moves 1.0 Å away from the site, and then has 4 O at 1.44 to 1.72 Å, while one other P atom moves 1.0 Å away from the site. At a charge of 0, its 2 nearest P (at first 1.58 Å away) move about 0.2 Å inwards. At a charge of −2, one O atom nearby moves 1.0 Å away from the site, and then has 2 P at 1.58 to 1.79 Å.", "At a charge of −2, DD-RSH-CAM leaves a force of 1.6 eV/Å, net of any in the perfect cell, on an atom, so that state might gain up to some tenths of an eV by relaxing."]}, "run_times": {"this_property": ["Our DFT code, r²SCAN DFPT permittivity and Born charges with their ground state (28 atoms, 36 k-points, further k-points of its own for the field's response): 15 s on 16 vCPUs (AMD EPYC).", "Our DFT code, RPA@r²SCAN dielectric matrix at one q-point with its ground state (28 atoms, 2 k-points, 1,322 empty bands, 150 eV screening cutoff): 39 s on 16 vCPUs (Intel Xeon).", "Our DFT code, DD-RSH-CAM single point (28 atoms, 16 k-points): 55 s on 16 vCPUs (AMD EPYC).", "Our DFT code, DD-RSH-CAM's screened stand-in single point with band energies (28 atoms, 16 k-points, bands at 2 k-points): 71 s on 16 vCPUs (AMD EPYC).", "Our DFT code, r²SCAN single point, 2 runs (28 atoms): 11 s (36 k-points) and 23 s (120 k-points) on 4 vCPUs (Intel Xeon 6975P-C).", "Our DFT code, r²SCAN single point with band energies, 3 runs (28 atoms): from 11 s (72 k-points, bands at 4 k-points) to 34 s (36 k-points, bands at 65 k-points) on 4 vCPUs, summing to 62 s.", "Our DFT code, HSE06 single point with band energies (28 atoms, 16 k-points, bands at 2 k-points): 65 s on 16 vCPUs (AMD EPYC).", "Our DFT code, r²SCAN DFPT Γ-point phonons, permittivity and Born charges with their ground state (28 atoms, 36 k-points, further k-points of its own for the field's response): 40 s on 16 vCPUs (AMD EPYC).", "pydefect, finite-size charge corrections, 20 runs: 2 to 4 s each on 4 vCPUs (AMD EPYC), summing to 66 s.", "Its runs, timed or not, include those on the perfect crystal, and the semilocal search for the defect's structures."]}}